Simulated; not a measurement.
{"property": "capture of carriers at a defect's level", "host": "zinc-blende ZnSe", "formula": "ZnSe", "space_group": "F-43m", "defect": "P on a site of Se", "symbol": "P_Se", "level": "(0/-1)", "series": ["Capture at the levels of P_Se in zinc-blende ZnSe", "Capture at the (0/-1) level of P_Se in zinc-blende ZnSe, alone and with a neighbouring defect", "Capture at the (0/-1) level of defects on a site of Se in zinc-blende ZnSe", "Capture at the (0/-1) level of P on an anion's site, in several hosts"], "method": "Every value is calculated by DFT, and not measured, in our plane-wave PAW DFT code. Each is under its method's name: the screened hybrid HSE06; DD-r²SCAN, which is r²SCAN with a share of 1/ε∞ = 0.156 of unscreened exact exchange; the middle-range hybrid HISS; or plain r²SCAN, whose gap is too narrow. The cell has 216 sites, on r²SCAN's lattice, with one mean-value k-point and smooth cutoffs centred on 300 eV (HSE06 and HISS) and 360 eV (DD-r²SCAN and r²SCAN). The defect's runs and the band edges take large frozen cores for Se. Each charge's start came from a search of many sites, shapes and spins in r²SCAN and HSE06. HSE06 relaxed those starts. To find two states that a downhill path joins, one charge's structure is then given the other charge and relaxed. Each method relaxed both states at those spins, and followed each along the line through the minima, with closed shells kept unpolarised. Lower electronic states were searched for at both minima's structures, and not at the other points. The points take a looser SCF tolerance than the default, which moved a test's energy by under 0.2 meV. Where the carrier leaves its orbital on the defect, the difference of the two curves is extended as a straight line. Levels have Kumagai and Oba's correction (Phys. Rev. B 89, 195205), and count from that method's own band edges. The ions beyond the cell are added, as a second vibration that a point charge displaces, to the relaxation energies, Huang–Rhys factors, light, barriers and cross-sections. Cross-sections follow Alkauskas, Yan and Van de Walle (Phys. Rev. B 90, 075202), on each method's anharmonic curves. All take HSE06's electron–phonon coupling with the bands within 26 meV of the edge, uncorrected for the cell's charge, and a point charge's Sommerfeld factor at HSE06's harmonic mean mass. That analysis is by our own code. There is no spin–orbit coupling, dispersion term, vibrational entropy or narrowing of the gap by vibrations.", "lab_check": {"result": "This kind missed most of the marks that were set before it was compared with measurements. Only its levels passed. The figures are HSE06's, mostly for Si, Ge and GaN, and no gate oxide or silicon nitride was checked.", "levels": "Passed in HSE06 and DD-r²SCAN, and missed in the other two. 55 of 57 were found, and missed by 0.13 eV on average (10% of the gap), and by up to 0.67. DD-r²SCAN's missed by 0.13, HISS's by 0.18 and r²SCAN's by 0.28. Differences within a host missed by 0.14 eV, which is 90% of their mean size, though those over 0.2 eV had the right sign in 93% of pairs. The only three in oxides (Ga₂O₃ and ZnO) were all about 0.4 eV too shallow (34 to 71% of their depth). HSE06's gaps of GaN and AlN are 8% too narrow, and the other hybrids' 5 to 16% too wide. Oxides' gaps may be further off.", "relaxation_energies": "Missed. 20 were too large by 0.17 eV on average (53% of the measured mean), as an offset and not a factor, and the other hybrids' were larger still. In GaN about 0.07 eV of that comes from how the measured ones are defined. Changes within a host were good to 28%, and those over 0.1 eV had the right sign in 96% of pairs. Ten phonon energies were 37% too low, largely as they leave out the ions beyond the cell.", "light": "Missed. All 16 energies were too low, by 0.45 eV on average (17%; DD-r²SCAN's missed by 12% and HISS's by 11%) and by up to 1.3 in ZnO, though changes over 0.2 eV within a host all had the right sign. Ten widths in GaN were within 11% on average, but their order was unreliable.", "cross_sections": "Missed badly. 30 of 44 got a value. The 16 that release under three times their relaxation energy were off by a median factor of 10, and by up to 10⁵. The other 14 were off by a median factor of about 6,000, and by up to 10¹⁰ or more, nearly all too low, as were all 7 at attractive centres.", "barriers": "Missed. The cross-sections' own had a value for only 11, which missed by 0.02 eV on average, or as much as their size. Of the 16 classical barriers on the curves, 8 were under 0.1 eV, and the rest were 0.12 to 2.3 eV. So a high barrier or a small cross-section here doesn't show that the real capture is slow."}, "known_error": "A random sample, of 69 levels of 25 defects, was repeated in HSE06 in a cell about twice as large, at one k-point. In gaps over 2 eV the levels moved by 0.3% of the gap on average, the relaxation energies by 1.5% of their mean and the barriers by 5% of theirs. In narrower gaps those were 1.3%, 7% and 27%, the last mostly in a few cases. Cross-sections typically moved under twofold, but at worst by over 10⁵ (in Ge). By the later, fuller set of those repeats, about one in nine distances between the minima, and one in seven Huang–Rhys factors, moved by 10% or more. Searching 26 crossings in all coordinates changed their barriers by about 20% of their mean, and lowered 5 by over 0.1 eV. In a small cell, VASP's HSE06 repeated 172 sums of the two relaxation energies to 0.3% of their mean in the wider gaps, and to 0.5% in the narrower. In one more it ended in another electronic state, and was 55% higher. A barrier that rests on an extended curve is rough. Searching 47 defects again, with three times the random moves, found a state that was over 0.1 eV lower at 5 of their 154 stable charges (3%), all in oxides.", "definitions": "Q is the mass-weighted distance along the straight line from the higher charge's minimum (x = 0) to the lower's (x = 1). A charge's relaxation energy is its energy at the other's structure above its own minimum. Its phonon energy is from the cell's curvature along Q about that minimum, and its Huang–Rhys factor counts the phonons in its relaxation. A barrier on the curves is the least classical energy at which the two states meet, with the carrier at its band's edge. Tunnelling or a crossing off the line can make a real activation energy far lower, and a repulsive centre's field adds to it. Marcus's is (released − λ)²/4λ, for the mean relaxation energy λ, where the two are within twofold. A capture is inverted if it releases more than the final charge's relaxation energy. Light's energies are vertical ones, between the level and that band's edge. They're given where they lie in the gap and both charges keep the carrier on the defect, and don't show that it glows. A width is at half height, for a Gaussian. It takes one vibration along the line for all those in the cell, and so is narrower than they would give wherever soft and stiff ones both take part. A cross-section is for direct capture by many phonons alone, into one final structure, and is the coefficient over √(3kT/m), with the density-of-states mass. It leaves out capture through excited or hydrogen-like states, other vibrations, Auger capture and light, so a real one can be far larger. The carrier is taken to be in its band, though many oxides trap holes by themselves. A host's atom between the sites, with an empty site beside it, has sometimes just swung aside by about 1 Å, with its bonds whole. A small v is a vacancy.", "notes_with_values_in_HSE06_unless_they_name_another_method": ["Some of these results are doubtful; see the notes after them."], "band_gap_eV": {"HSE06": 2.42, "DD-r²SCAN": 2.81, "HISS": 2.86, "r²SCAN": 1.87}, "level_above_valence_band_eV": {"HSE06": 0.35, "DD-r²SCAN": 0.5, "HISS": 0.53, "r²SCAN": 0.17}, "distance_between_the_minima_u½Å": {"HSE06": 2.51, "DD-r²SCAN": 2.59, "HISS": 3.01, "r²SCAN": 1.23}, "longest_move_of_an_atom_Å": {"HSE06": 0.15, "DD-r²SCAN": 0.17, "HISS": 0.25, "r²SCAN": 0.05}, "part_of_each_relaxation_energy_from_ions_beyond_the_cell_eV": 0.06, "states": [{"charge": 0, "net_spin_μB": 1, "structure_in_HSE06": "One P lies on a 4-fold site of Se, with 4 Zn at 2.32 to 2.51 Å.", "relaxation_is_a_rough_one_from_an_extended_curve_in": "HSE06, DD-r²SCAN and HISS", "relaxation_energy_eV": {"HSE06": 0.25, "DD-r²SCAN": 0.23, "HISS": 0.38, "r²SCAN": 0.09}, "phonon_energy_meV": {"HSE06": 14, "DD-r²SCAN": 15, "HISS": 16, "r²SCAN": 13}, "Huang_Rhys_factor": {"HSE06": 15.0, "DD-r²SCAN": 13.0, "HISS": 22.0, "r²SCAN": 4.2}}, {"charge": -1, "net_spin_μB": 0, "structure_in_HSE06": "One P lies on a 4-fold site of Se, with 4 Zn at 2.29 Å.", "relaxation_energy_eV": {"HSE06": 0.37, "DD-r²SCAN": 0.43, "HISS": 0.64, "r²SCAN": 0.11}, "phonon_energy_meV": {"HSE06": 22, "DD-r²SCAN": 24, "HISS": 27, "r²SCAN": 17}, "Huang_Rhys_factor": {"HSE06": 16.0, "DD-r²SCAN": 18.0, "HISS": 23.0, "r²SCAN": 5.0}}], "electron_capture": {"reaction": "P_Se(0) + e⁻ → P_Se(-1)", "centre": "neutral", "energy_released_eV": {"HSE06": 2.07, "DD-r²SCAN": 2.31, "HISS": 2.33, "r²SCAN": 1.7}, "barrier_rests_on_an_extended_curve_in": "r²SCAN", "barrier_on_the_curves_eV": {"r²SCAN": "2.2 to over 2.5, by where the extension begins"}, "Marcus's_barrier_eV": {"HSE06": "over 2.5", "DD-r²SCAN": "over 2.5", "HISS": 1.64, "r²SCAN": "over 2.5"}, "emitted_light_eV": {"HSE06": 1.7, "DD-r²SCAN": 1.88, "HISS": 1.69, "r²SCAN": 1.59}, "its_width_at_0_K_eV": {"HSE06": 0.23, "DD-r²SCAN": 0.25, "HISS": 0.3, "r²SCAN": 0.13}, "absorbed_light_that_frees_the_carrier_eV": {"r²SCAN": 1.79}, "doubts_on_the_cross_section": "In HSE06 the capture releases over three times its relaxation energy, where one vibration gives far too little, and other routes usually take over. The coupling along the line is very weak, as it is where symmetry forbids it, so other vibrations, or a band just past the edge, may carry the capture.", "direct_multiphonon_cross_section_at_300_K_cm²": {"HSE06": "under 1e-24", "DD-r²SCAN": "under 1e-24", "HISS": "under 1e-24"}, "in_HSE06": {"coupling_eV_per_u½Å": 0.0004, "coupling_taken_at": "P_Se(0)", "Sommerfeld_factor_at_300_K": 1.0}}, "hole_capture": {"reaction": "P_Se(-1) + h⁺ → P_Se(0)", "centre": "attractive", "energy_released_eV": {"HSE06": 0.35, "DD-r²SCAN": 0.5, "HISS": 0.53, "r²SCAN": 0.17}, "barrier_rests_on_an_extended_curve_in": "HSE06, DD-r²SCAN, HISS and r²SCAN", "barrier_on_the_curves_eV": {"HSE06": 0.01, "HISS": 0.02, "r²SCAN": 0.03}, "Marcus's_barrier_eV": {"HSE06": 0.0, "DD-r²SCAN": 0.02, "HISS": 0.0, "r²SCAN": 0.01}, "emitted_light_eV": {"r²SCAN": 0.09}, "absorbed_light_that_frees_the_carrier_eV": {"HSE06": 0.72, "DD-r²SCAN": 0.93, "HISS": 1.17, "r²SCAN": 0.29}, "doubts_on_the_cross_section": "A value over 4.6e-14 cm² passes what s-wave scattering allows at 300 K, so it only shows that the capture is very fast.", "direct_multiphonon_cross_section_at_300_K_cm²": {"HSE06": 8.9e-13, "DD-r²SCAN": 6.6e-14, "HISS": 7.8e-13, "r²SCAN": 3.2e-13}, "its_range_among_the_hybrids_in_decades": 1.1, "in_HSE06": {"coupling_eV_per_u½Å": 0.037, "coupling_taken_at": "P_Se(0)", "Sommerfeld_factor_at_300_K": 9.2, "coefficient_at_300_K_cm³_per_s": 1.1e-05, "cross_section_cm²": {"150 K": 1.6e-12, "450 K": 5.8e-13}, "its_activation_energy_near_300_K_eV": -0.03}}, "agreement_between_methods": {"the_level_lies": {"in the gap's lower half": "HSE06, DD-r²SCAN, HISS and r²SCAN"}, "the_lower_barrier_on_the_curves_is": {"the hole's": "HSE06, DD-r²SCAN and HISS"}, "the_electron's_capture_is": {"inverted": "HSE06, DD-r²SCAN, HISS and r²SCAN"}, "the_hole's_capture_is": {"inverted": "HSE06, DD-r²SCAN, HISS and r²SCAN"}, "range_of_λ_among_the_hybrids_as_percent_of_its_mean": 53}, "atoms_in_HSE06": {"orbital_that_takes_the_carrier": "By Löwdin's projections at x = 0.5 and one k-point, which can make like atoms differ, it has 38% on P1 (mostly p), 6% on Se1 (mostly p), 6% on Se2 (mostly p), 5% on Se3 (mostly p) and 5% on Se4 (mostly p), and 9% on the half of the atoms that is furthest from the defect.", "bonds_and_near_distances_that_change_most_Å_from_0_to_-1": ["P1–Zn4 2.505 → 2.290", "Se5–Zn4 2.435 → 2.500", "Se4–Zn4 2.451 → 2.500", "Se3–Zn4 2.452 → 2.500", "Zn3–P1 2.334 → 2.290", "Zn2–P1 2.334 → 2.290"], "columns": "atom | place at x = 0, in Å from the defect's middle | move to x = 1, in Å | moments at x = 0 and 1, in μB | Bader charges likewise", "nearest_atoms": ["P1 | 0.00 0.00 0.00 | -0.05 -0.05 -0.03 | 0.41 0.00 | -0.77 -0.94", "Zn1 | 1.30 1.30 -1.41 | -0.03 -0.03 0.06 | 0.02 0.00 | 0.80 0.79", "Zn2 | -1.47 1.29 1.28 | 0.10 -0.01 0.01 | 0.03 0.00 | 0.80 0.79", "Zn3 | 1.29 -1.47 1.28 | -0.01 0.10 0.01 | 0.03 0.00 | 0.80 0.79", "Zn4 | -1.47 -1.47 -1.41 | 0.10 0.10 0.05 | 0.10 0.00 | 0.81 0.79", "Se1 | 2.75 -0.07 2.76 | 0.03 0.01 0.04 | 0.05 0.00 | -0.83 -0.86", "Se2 | -0.07 2.75 2.76 | 0.01 0.03 0.04 | 0.05 0.00 | -0.83 -0.86", "Se3 | -2.85 -0.03 -2.83 | -0.03 -0.04 -0.03 | 0.05 0.00 | -0.83 -0.86", "Se4 | -0.02 -2.85 -2.83 | -0.04 -0.03 -0.03 | 0.04 0.00 | -0.83 -0.86", "Se5 | -2.87 -2.87 0.00 | 0.00 0.00 -0.05 | 0.03 0.00 | -0.84 -0.86"]}, "curves_in_HSE06": {"columns": "x | Q in u½Å | the cell's energy in eV above its own minimum, of P_Se(0) | of P_Se(-1). Brackets mark a point that the curve leaves out, as one charge's electrons are changing their state there or before it, and a dash one that wasn't obtained.", "points": ["-4.13 | -10.37 | 2.587 | 5.239", "-2.98 | -7.49 | 1.388 | 3.506", "-1.93 | -4.86 | 0.595 | 2.109", "-0.97 | -2.43 | 0.149 | 1.053", "0.00 | 0.00 | 0.000 | 0.306", "0.25 | 0.63 | 0.010 | 0.178", "0.50 | 1.26 | 0.038 | 0.082", "0.75 | 1.88 | (0.081) | 0.021", "1.00 | 2.51 | (0.138) | 0.000", "1.65 | 4.14 | (0.361) | 0.164", "2.21 | 5.56 | – | 0.639", "2.73 | 6.86 | – | 1.443", "3.23 | 8.10 | – | 2.653"]}, "host_crystal": {"primitive_cell_Å": ["2.8333 -2.8333 0.0000", "-2.8333 0.0000 -2.8333", "2.8333 2.8333 0.0000"], "supercell_matrix": [[-3, 0, 3], [-3, 0, -3], [-3, -6, -3]], "nearest_image_Å": 17, "means_over_directions_in_r²SCAN": {"optical_permittivity": 6.41, "static_permittivity": 9.46, "mean_longitudinal_optical_phonon_meV": 31}, "masses_of_one_band_and_valley_in_HSE06": {"electron": {"density_of_states": 0.13, "harmonic_mean": 0.13}, "hole": {"density_of_states": 0.92, "harmonic_mean": 0.28}}}, "notes_on_the_results": {"notes_with_values_in_HSE06_unless_they_name_another_method": ["In r²SCAN part of the carrier's orbital lies far from the defect's middle, so its values may depend on the cell's size."]}, "run_times": ["HSE06 relaxation and search for lower electronic states in our DFT code, 3 runs (216 atoms): 24 to 53 s each on one H100.", "HSE06 in our DFT code: both charges' relaxations, the points of both curves, and the searches for lower electronic states (216 atoms): 261 s on one H100.", "HSE06 relaxation of the perfect supercell, and band edges in the primitive cell, in our DFT code (216 atoms): 13 s on one H100.", "HSE06 electron–phonon couplings with the band edges in our DFT code (216 atoms): 181 s on one H100.", "DD-r²SCAN in our DFT code: both charges' relaxations, the points of both curves, and the searches for lower electronic states (216 atoms): 383 s on one H100.", "DD-r²SCAN relaxation of the perfect supercell, and band edges in the primitive cell, in our DFT code (216 atoms): 15 s on one H100.", "HISS in our DFT code: both charges' relaxations, the points of both curves, and the searches for lower electronic states (216 atoms): 342 s on one H100.", "HISS relaxation of the perfect supercell, and band edges in the primitive cell, in our DFT code (216 atoms): 26 s on one H100.", "r²SCAN in our DFT code: both charges' relaxations, the points of both curves, and the searches for lower electronic states (216 atoms): 1,751 s on 32 vCPUs (AMD EPYC 9755).", "r²SCAN relaxation of the perfect supercell, and band edges in the primitive cell, in our DFT code (216 atoms): 143 s on 32 vCPUs (Intel Xeon)."]}